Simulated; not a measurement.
{"material": "amorphous As₁₆Se₈₄", "nominal_atomic_percent": {"As": 16.0, "Se": 84.0}, "how_its_cells_were_made": "A learned potential (a NEP) cooled 6 melts of about 100 atoms (starting temperature 1200 K) at 0.7 K/ps, under 0.3 GPa, and another, PET-MAD, annealed them. VASP, in r²SCAN+rVV10 without spin, then relaxed each glass's atoms and volume at 0 K. The melts were cooled under a load, which was chosen to bring six trial glasses near their measured densities. So fast a quench leaves more disorder than a real glass has, and the composition may really crystallise or unmix.", "cell": "Number 4 of 6. One cell's values scatter about the glass's.", "atoms_in_the_cell": {"As": 16, "Se": 84}, "structure": {"method": "A learned potential's quench, last relaxed in r²SCAN+rVV10 by our DFT code.", "cubic_cell_side_angstrom": 14.534, "positions_angstrom": {"As": [[14.02, 13.98, 7.06], [13.56, 0.47, 1.73], [7.39, 12.8, 1.96], [8.86, 1.56, 2.29], [6.68, 3.77, 4.61], [0.13, 12.15, 3.27], [2.71, 5.29, 5.26], [2.41, 12.76, 8.18], [7.01, 9.22, 0.51], [0.85, 3.37, 0.61], [12.29, 4.68, 7.7], [13.59, 8.76, 4.42], [6.32, 9.46, 4.88], [9.12, 8.81, 10.75], [5.9, 9.79, 11.93], [0.55, 4.94, 9.91]], "Se": [[11.07, 2.39, 2.9], [0.72, 2.01, 2.6], [12.28, 2.62, 6.37], [7.99, 2.09, 9.1], [0.5, 1.56, 13.57], [8.54, 7.21, 7.17], [0.06, 5.32, 7.57], [10.7, 12.05, 5.69], [2.84, 5.34, 13.26], [0.32, 10.78, 13.29], [11.15, 0.07, 8.39], [6.78, 7.21, 1.88], [13.87, 9.24, 7.83], [10.33, 6.75, 10.4], [9.41, 0.11, 11.61], [13.08, 13.9, 3.86], [3.38, 9.0, 14.31], [8.65, 5.19, 12.7], [9.11, 11.57, 12.74], [10.36, 10.72, 7.58], [9.82, 3.43, 9.75], [8.47, 10.61, 1.86], [3.96, 6.17, 9.94], [7.52, 4.32, 0.01], [5.94, 0.91, 0.72], [12.47, 10.93, 8.64], [4.11, 1.27, 11.85], [3.69, 12.32, 3.61], [4.67, 14.18, 4.57], [14.45, 1.8, 6.72], [2.79, 4.14, 9.64], [5.72, 12.11, 7.36], [0.38, 13.43, 9.28], [5.14, 3.59, 2.81], [3.65, 0.1, 0.73], [1.69, 13.74, 6.07], [2.94, 11.49, 11.12], [11.19, 7.16, 0.74], [3.26, 3.63, 0.27], [6.23, 3.49, 9.77], [13.37, 2.66, 12.27], [8.48, 5.56, 1.78], [5.16, 3.06, 6.44], [12.44, 7.79, 10.54], [12.38, 5.49, 1.89], [11.81, 3.43, 0.91], [9.63, 9.26, 13.08], [7.89, 1.65, 4.48], [3.91, 0.12, 8.43], [7.4, 11.45, 11.06], [7.13, 13.72, 14.23], [3.05, 2.91, 5.46], [10.08, 13.15, 10.0], [0.7, 5.28, 3.85], [10.77, 7.71, 6.57], [4.99, 14.14, 10.47], [1.39, 9.69, 11.53], [3.94, 8.64, 4.96], [7.54, 7.35, 5.04], [12.74, 11.36, 12.45], [3.34, 8.54, 7.2], [0.39, 13.11, 1.07], [4.5, 10.17, 9.99], [4.81, 9.43, 1.65], [14.17, 2.69, 10.06], [4.85, 6.82, 7.9], [6.97, 7.77, 11.07], [6.92, 10.09, 7.09], [9.9, 14.14, 6.48], [11.5, 5.66, 5.67], [0.75, 7.54, 3.18], [13.24, 10.3, 2.59], [4.09, 12.43, 1.23], [6.64, 13.55, 5.72], [13.54, 6.91, 12.41], [10.1, 3.37, 12.06], [2.08, 7.1, 0.11], [4.41, 5.72, 3.55], [13.02, 8.25, 14.27], [5.92, 2.77, 11.97], [0.36, 10.16, 5.91], [9.55, 13.79, 2.51], [12.91, 13.72, 12.1], [11.13, 14.4, 13.38]]}}, "density": {"method": "The volume that VASP's r²SCAN+rVV10 gave after the learned potential's quench.", "known_error": "It was about 4% under the measured density in 32 chalcogenide glasses and films.", "g_per_cm3": 4.24}, "thermal_conductivity": {"method": "Calculated by the harmonic theory of Allen and Feldman, in r²SCAN+rVV10 without spin, by our plane-wave PAW DFT code. That relaxed the cell's atoms again at its volume, to 0.003 eV/Å, and found its force constants by perturbation theory, at 300 eV and Γ. They were interpolated to 4×4×4 wavevectors, with the long-ranged forces of the Born charges. A mode's diffusivity sums its couplings to the others by the heat flux, and we gave that sum's delta function a Gaussian's standard deviation of 0.34 meV, which is four spacings of the lower half of the modes. The modes have Bose–Einstein statistics, and the structure is frozen at every temperature. Anharmonicity, the long free paths of sound waves, any electrons' heat and a film's interfaces are left out.", "known_error": "It usually reads low, and it failed its check on changes. For about 35 chalcogenide glasses and films at room temperature, it gave a median of about 0.75 of the measured value, and 0.6 to 1.15 for eight in ten. Most bulk selenides read about 0.7, as did Ge₂Sb₂Te₅, the best-measured film, while one laboratory's films and two Te-rich glasses mostly read high. It followed the changes among bulk Ge–Ga–Se glasses, but among like tellurides it did worse than assuming none. Other temperatures are unchecked, and many such glasses soften or crystallise below 600 K.", "at_300_k_w_per_m_k": 0.147, "along_x_y_and_z_at_300_k_w_per_m_k": [0.142, 0.176, 0.123], "by_temperature_w_per_m_k": {"100 K": 0.134, "150 K": 0.141, "200 K": 0.145, "250 K": 0.146, "300 K": 0.147, "400 K": 0.148, "500 K": 0.148, "600 K": 0.149}}, "dielectric_response": {"method": "Perturbation theory in r²SCAN+rVV10 by our DFT code, on one shifted k-point, with the ions' part from the harmonic modes at Γ. One soft mode can dominate that part in a cell.", "known_error": "These weren't checked against measurements, and defect levels in a quenched cell's gap can inflate them. In 99 chalcogenide cells the electronic constant was a median 6% above that of a method in VASP, and the static one 9%.", "electronic_dielectric_constant": 7.34, "static_dielectric_constant": 9.28, "mean_born_charges_e": {"As": 1.66, "Se": -0.32}}, "run_times": ["r²SCAN+rVV10 relaxation, perturbation theory with a field and Allen–Feldman sums in our DFT code (100 atoms): 1,471 s on 16 vCPUs (AMD EPYC)."]}